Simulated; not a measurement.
{"formula": "CsIn2Cl3", "space_group": "Pmc2_1", "property": "refractive index and optical absorption", "method": {"name": "r²SCAN+rVV10 by independent particles, moved to HSE06's gap, without excitons, local fields, phonons or spin–orbit coupling", "program": "dft", "known_error": "In our tests on 54 crystals with direct gaps over 1.2 eV, it missed the refractive index measured below the gap by 3% on average, while Abbe numbers were about a quarter too high, and absorption near the edge was often only half the measured."}, "notes": ["The onsets share the error of HSE06's gap. In our tests on 31 oxides and halides of Zn, Cd, Ga, In, Ge, Sn or Sb, HSE06's gap was nearly always narrower than the measured one, by 0.55 eV on average.", "The remaining notes are on the crystal's structure and ground state.", "The gap of a halide in r²SCAN+rVV10 is typically 25 to 35% too narrow, by our tests."], "caution": "Some of these results are doubtful; see the notes after them.", "structure": {"cell": {"a": 4.225, "b": 11.009, "c": 8.406}, "sites": [["Cs", "2a", 0, 0.1006, 0], ["In", "2a", 0, 0.2836, 0.4653], ["In", "2b", 0.5, 0.4856, 0.9238], ["Cl", "2a", 0, 0.3962, 0.1221], ["Cl", "2b", 0.5, 0.115, 0.3297], ["Cl", "2b", 0.5, 0.2743, 0.7691]], "relaxed_in": "r²SCAN+rVV10", "starting_structure": "a calculated one from the Alexandria database"}, "values": {"refractive_index_at_long_wavelengths": 2.16, "electronic_permittivity": 4.66, "refractive_index_at_589_nm": 2.36, "refractive_index_at_589_nm_by_polarisation": {"along a": 2.47, "along b": 2.41, "along c": 2.18}, "birefringence_at_long_wavelengths": 0.179, "birefringence_at_589_nm": 0.297, "abbe_number": null, "onset_of_direct_absorption_at_1_per_μm_eV": 2.91, "onset_above_band_gap_eV": 0.65, "onset_of_direct_absorption_at_10_per_μm_eV": 3.01, "direct_absorption_at_589_nm_per_μm": 0, "efficiency_of_an_ideal_solar_cell_0.5_μm_thick_by_direct_absorption_percent": 4.4}, "ground_state": {"method": "r²SCAN+rVV10", "program": "dft", "energy_above_hull_meV_per_atom": 92, "magnetic_order": "none"}, "notes_on_the_results": {"notes": ["Every transition is moved up by 0.39 eV, which makes the least direct gap 2.80 eV, as in HSE06. The band gap in HSE06 is 2.27 eV, and without phonons nothing is absorbed between the two.", "The transition across r²SCAN+rVV10's least direct gap, at Γ, is weak: its Kane energy 2|p|²/m is 0.07 eV, as a mean over polarisations (0.00 along a, 0.22 along b and 0.00 along c). The first transition at that point whose mean Kane energy is 1 eV or more lies 0.31 eV higher.", "The polarisations' onsets lie close together: their spread, from where one reaches 1 per μm to where all do, is 0.06 eV.", "Up to 10 eV, the mean ε₂, smoothed by 0.1 eV, has peaks of 6.2 at 3.5 eV, 4.7 at 4.6 eV and 4.4 at 5.9 eV.", "The mean index rises by 0.2198 from 656 to 486 nm, for an Abbe number of 6.2, which doesn't count, since with phonons the crystal would absorb some of that light across its indirect gap.", "Sunlight (AM1.5G) offers 9.5 mA/cm² above the band gap of 2.27 eV, of which a film 500 nm thick on a mirror, with no reflection at its front, absorbs 2.5 by direct transitions. With only the radiative loss of a perfect absorber with that gap, a film's efficiency would be 4.4%. With so indirect a gap a real film also absorbs with a phonon's help, as silicon does, and could be far more efficient."]}, "run_times": {"this_property": ["HSE06 single point with band energies (12 atoms, 30 k-points, bands at 6 k-points): 17 s on 16 vCPUs (AMD EPYC).", "r²SCAN+rVV10 single point with independent-particle optics (12 atoms, 48 k-points, 24-point k-mesh for the optics, 124 bands, k·p interpolation between the k-points): 2.2 min on 4 vCPUs (Intel Xeon).", "r²SCAN+rVV10 single point with independent-particle optics (12 atoms, 48 k-points, 1 k-point for the optics, 24 empty bands): 84 s on 4 vCPUs (Intel Xeon).", "Together these used 19 vCPU-minutes."]}}